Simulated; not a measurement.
{"formula": "CuPdF4", "space_group": "P2_1/c", "property": "magnetic ground state among collinear orders", "method": {"name": "r²SCAN+U (U = 3 eV on Cu)", "program": "dft", "known_error": "It can choose the wrong order, or give one to a crystal that really has none, and on three antiferromagnets of divalent Cu in our tests, r²SCAN with a U made the strongest coupling 1.3 to 1.9 times the measured one. Its competing phases and elements may have used one too. Put on one zero, their energies agreed within 0.13 meV per atom in nine of ten, but about one magnetic run in fifty ended in another state."}, "notes": ["The moments are spins alone, and a site's is that within a sphere whose radius is about 0.4 of its atom's shortest bond.", "A label such as F1 counts that element's sites, in the structure's order.", "In our tests on five chlorides and bromides, the gap in r²SCAN with a U was up to 1.5 eV too narrow. We have tested no fluoride, whose gap may be several eV too narrow.", "Where Cu is beyond divalent, the gap and the moments can be false: r²SCAN with a U gave both to LaCuO₃, whose films are paramagnetic metals (Wang et al., arXiv:2504.07369, 2025)."], "caution": "Some of these results are doubtful; see the notes after them.", "values": {"magnetic_order": "ferromagnetic", "kind_of_order_is_decided_in_this_method": false, "net_moment_μB_per_formula_unit": 1.0, "magnetisation_T": 0.15, "site_moments_μB": {"Cu": 0.76, "Pd": 0.03, "F1": 0.05, "F2": 0.05}, "list_of_orders": [{"order": "parallel spins", "energy_meV_per_magnetic_atom": 0}, {"order": "spins opposed in half of the Cu–Cu pairs at 4.09 Å, all at 5.32 Å and none at 6.91 Å", "energy_meV_per_magnetic_atom": 0.3}, {"order": "spins opposed in half of the Cu–Cu pairs at 4.09 Å, all at 5.32 Å and 1/3 at 6.91 Å", "energy_meV_per_magnetic_atom": 0.4}, {"order": "spins opposed in half of the Cu–Cu pairs at 4.09 Å, none at 5.32 Å and 1/3 at 6.91 Å", "energy_meV_per_magnetic_atom": 0.5}, {"order": "spins opposed in all of the Cu–Cu pairs at 4.09 Å, none at 5.32 Å and none at 6.91 Å", "energy_meV_per_magnetic_atom": 1.2}]}, "structure": {"cell": {"a": 5.32, "b": 4.408, "c": 6.897, "beta": 105.41}, "sites": [["Cu", "2a", 0, 0, 0], ["Pd", "2d", 0.5, 0, 0.5], ["F", "4e", 0.1465, 0.1791, 0.3741], ["F", "4e", 0.3356, 0.6604, 0.606]], "relaxed_in": "r²SCAN+U (U = 3 eV on Cu)", "starting_structure": "a calculated one from the Open Quantum Materials Database"}, "ground_state": {"method": "r²SCAN+U", "program": "dft", "energy_above_hull_meV_per_atom": 67}, "notes_on_the_results": {"notes": ["By their coarse meshes of k-points, the list's energies can be several meV off.", "The magnetic order is undecided, since the lowest states are too close to rank with confidence. One of them has opposed spins and no net moment, and the values are for another.", "This is the lowest state found from 16 collinear starts. The list's distances and energies, per Cu, are from rougher runs with fewer k-points, on the structure relaxed from parallel spins. With the two compared states relaxed and with the full k-points, the best other state of short period lies 0.4 meV per Cu higher. An order that turns over less often, as with two layers up and two down, lies closer to parallel spins, at +0.3 meV per Cu with the full k-points, but isn't counted as the best other state. The gap depends on the order: in r²SCAN+U and on the same k-points, another state, with opposed spins and no net moment, has a gap that is 0.22 eV wider. The list leaves out further states, from +3.8 up.", "The electrons with a U may settle in several states, and this is the lowest that a search found in this cell."]}}